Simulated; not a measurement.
{"property": "formation energy and charge levels of a defect in a 2D semiconductor or insulator", "host": "monolayer GaSe (GaSe type)", "formula": "GaSe", "defect": "the atoms of CN on a site of Se", "symbol": "CN_Se", "series": ["Groups on a site of Se, in monolayer GaSe, with what is put in changing", "Monolayers with CN on the site of an anion, with the host changing"], "method": "Plane-wave PAW DFT in our DFT code, on a free-standing monolayer that repeats only in its plane, with no symmetry and no vibrations. r²SCAN+rVV10 made 80 rough relaxations in a cell of 48 sites at one k-point, from different sites, remade bonds, random moves and net spins, and from the lowest neutral shapes among 120 relaxations in a learned potential. The search had no starts from the learned potential PET-MAD. In 3,051 other cases its starts gave a neutral form over 0.1 eV (4% of a typical gap) below the other first starts' in 1.0%, and such a form of another defect in 2.4%. That test covered only neutral states. r²SCAN+rVV10 relaxed the lowest few at each charge in the main cell of 144 sites at Γ, and HSE06, which has no dispersion here, relaxed the lowest few of those, and each charge's shape at the next. r²SCAN+rVV10 also tried HSE06's lowest. rev-vdW-DF2 relaxed only r²SCAN+rVV10's lowest, or failing that HSE06's. Each of these three functionals has its own lattice, which is held. Forces were brought under 0.025 eV/Å. The charges from −2 to +2 were tried. The screened hybrid is a single point on HSE06's structure. It is r²SCAN with a share of exact exchange that follows the sheet's calculated screening, from 13% at short range to 100% at long range. Spin–orbit coupling is only in the values that name it, which are single points with any moment along the normal. Each listed charge's lowest state in the main cell was tested by our DFT code's search for lower electronic states. A charged cell is corrected to a lone defect by our own form of the dielectric-slab correction (after Komsa and others, Phys. Rev. X 4, 031044), with r²SCAN+rVV10's static polarisabilities and the far atoms' potentials.", "lab_check_and_known_error": "This kind missed its lab check for levels, sites and ionisation energies, and passed it for the type of doping. The levels were measured by tunnelling in Mo and W dichalcogenides on substrates, while these sheets are free, and are themselves uncertain by 0.1 to 0.35 eV. With spin–orbit shifts added, HSE06's one-electron levels missed 21 measured depths by 0.30 eV on average (14% of the gap, against a mark of 10%), mostly by being shallower, and ordered 87% of clearly different pairs rightly. Its charge transition levels missed 12 by 0.29 eV (15%), the screened hybrid's by 0.27 (14%), and both ordered only 55% rightly. HSE06 had the measured type of doping in 24 of 26 cases, and the site, shape or spin in 10 of 14, some of them measured on thicker crystals, and two hosts' ionisation energies missed by 3% on average. Before doubtful measurements were set aside those were 25 of 29, 10 of 15 and, for three hosts, 6%. No formation energy was checked against a measurement. In r²SCAN+rVV10, and mostly in Mo and W dichalcogenides, a cell about twice as large moved formation energies and levels by 0.02 eV on average (under 1% of the mean energy or gap), though a shallow carrier's can move by 0.2. In that functional VASP repeated 49 formation energies to 0.02 eV on average (0.7% of their mean size), and 99 levels to under 0.01 eV (0.3% of the gap). In 59 cases from across this kind, a search with three times the starts found an HSE06 state that was over 0.1 eV lower (4% of a typical gap) at 10 of 195 charges, by up to 0.85 eV, though at none in a Mo or W dichalcogenide.", "definitions": "A defect counts as named while its guests stay near their sites and no other atom leaves its own by most of a bond. Other defects of the same atoms, such as swaps, weren't searched in full. Charge transition levels are thermodynamic, between the lowest shapes and spins found at each charge, and include the weakly screened energy of charging a sheet in vacuum. Of the band gaps, only the screened hybrid's and G₀W₀'s have that energy too, so a level just beyond another method's edge (a negative depth) can be inside a free sheet's gap. The screened hybrid's depths can be a few tenths of an eV too large, as its gap is mostly wider than G₀W₀'s and lacks spin–orbit coupling. A substrate or a dielectric would narrow the gap, and make donors and acceptors shallower. A carrier spreads over the cell if its mean weight on the outer half of the atoms is over 60% of that on all. A charge that is only such a carrier isn't counted, and a method that doesn't hold a charge has no value for its levels. A defect that is positive at mid-gap acts as a donor, and one that is negative as an acceptor, while a neutral one may still be a deep trap. There two charges are given where a level lies within 0.1 eV, and a neutral defect's spread carrier counts as given up. The screening length is 2π times the in-plane polarisability. One-electron levels are Kohn–Sham eigenvalues above that method's valence band, aligned by the far atoms with no charge correction. They're among the ten bands on either side of the last filled one, less those that spread over the cell. Without spin or spin–orbit coupling each holds two electrons. HSE06's solid reservoirs have r²SCAN+rVV10's cells, which are scaled to its own minimum unless they hold layers, chains or molecules. In a limit that is rich in one of the host's elements, the monolayer sets the other's, and no further compound is considered. A method in which the monolayer is unstable against its elements has no such limits. Heights count from the bent sheet, and nearest atoms are in Å from the defect's middle, with z along the normal. Moments are Hirshfeld's. A small v is a vacancy.", "notes": ["CN_Se(+1) is counted, in r²SCAN+rVV10 and the runs that start from it, with another shape. There: One C lies 0.55 Å inwards and 0.59 Å sideways from a site of Se, with 1 N at 1.17 Å and 1 Ga at 2.02 Å. From it, that site's other neighbours are 2 Ga at 2.89 Å. One N lies 0.61 Å inwards and 0.58 Å sideways from a site of Se, with 1 C at 1.17 Å and 2 Ga at 2.27 Å.", "At the charge +2, r²SCAN+rVV10 didn't hold a further hole at the defect.", "In r²SCAN+rVV10 the level to the charge -2 lies well inside the conduction band, and isn't listed."], "host_values": {"lattice_constants_Å": {"HSE06": [3.776], "r²SCAN+rVV10": [3.751], "rev-vdW-DF2": [3.793]}, "bonds_in_HSE06_Å": {"Ga–Ga": [2.46], "Ga–Se": [2.47]}, "band_gap_eV": {"HSE06": 2.85, "screened hybrid": 3.74, "r²SCAN+rVV10": 2.59, "rev-vdW-DF2": 1.86, "r²SCAN+rVV10 with spin–orbit coupling": 2.57, "G₀W₀ from r²SCAN, on HSE06's structure": 3.68}, "valence_band_from_the_vacuum_eV": {"HSE06": -6.31, "screened hybrid": -6.79, "r²SCAN+rVV10": -6.08, "rev-vdW-DF2": -6.02, "r²SCAN+rVV10 with spin–orbit coupling": -6.06}, "static_screening_length_in_r²SCAN+rVV10_Å": 37.5, "carriers_trapped_by_the_perfect_sheet": {"about": "In the same cells and methods, the sheet with no defect was searched for a pair of holes or of electrons that traps itself, from joined atoms and broken bonds, and in HSE06 for a single carrier, from a few distortions. A positive depth means that they are lower trapped than in the band, and a negative one that the state is metastable. No barrier to trapping was calculated, and none of this was checked against a measurement.", "states": [{"carriers": "two electrons", "structure_in_HSE06": "One Ga lies 0.44 Å inwards and 0.91 Å sideways from a site of Ga, with 2 Ga at 2.42 and 2.65 Å and 2 Se at 2.49 Å. From it, that site's other neighbours are 1 Se at 3.48 Å. One Ga lies 0.45 Å inwards and 0.92 Å sideways from a site of Ga, with 2 Ga at 2.42 and 2.65 Å and 2 Se at 2.48 and 2.50 Å. From it, that site's other neighbours are 1 Se at 3.50 Å. Those two sites are 4.51 Å apart.", "transition": "(0/-2)", "below_the_conduction_band_eV": {"HSE06": -0.55, "screened hybrid": -0.11, "r²SCAN+rVV10": -0.57}}, {"carriers": "a hole", "structure_in_HSE06": "No bond is made or broken. The largest moment is 0.08 μB, on Se.", "transition": "(+1/0)", "above_the_valence_band_eV": {"HSE06": -0.27, "screened hybrid": 0.17}}, {"carriers": "two holes", "structure_in_HSE06": "Of the host's atoms, these have drawn apart: Ga–Ga from 2.46 to 4.26 Å.", "transition": "(+2/0)", "above_the_valence_band_eV": {"HSE06": -0.57, "screened hybrid": -0.21, "r²SCAN+rVV10": -0.91}}]}, "formation_energy_eV_per_formula_unit": {"HSE06": -1.42, "r²SCAN+rVV10": -1.26, "rev-vdW-DF2": -1.06}}, "formation_energy_when_neutral_eV": {"from graphite, N₂ gas and solid Se (P3_121)": {"HSE06": 3.58, "r²SCAN+rVV10": 3.3, "rev-vdW-DF2": 3.11}, "on the two limits": "They are lower bounds, since a guest's own compounds with the host's elements may form first, which can raise them by several eV.", "Ga-rich, with C from graphite and N from N₂ gas": {"HSE06": 2.16, "r²SCAN+rVV10": 2.04, "rev-vdW-DF2": 2.06}, "Se-rich, with C from graphite and N from N₂ gas": {"HSE06": 3.58, "r²SCAN+rVV10": 3.3, "rev-vdW-DF2": 3.11}}, "charge_with_the_Fermi_level_at_mid_gap": {"HSE06": "0", "screened hybrid": "0", "r²SCAN+rVV10": "0", "rev-vdW-DF2": "0"}, "charges_stable_within_the_gap": {"HSE06": [1, 0, -1], "screened hybrid": [1, 0, -1]}, "charge_transition_levels": [{"transition": "(+1/0)", "caution": "Some of these results are doubtful; see the notes after them.", "from_the_vacuum_eV": {"HSE06": -5.08, "screened hybrid": -5.21, "r²SCAN+rVV10": -5.19, "rev-vdW-DF2": -5.2, "r²SCAN+rVV10 with spin–orbit coupling": -5.19}, "above_the_valence_band_eV": {"HSE06": 1.23, "screened hybrid": 1.58, "r²SCAN+rVV10": 0.89, "rev-vdW-DF2": 0.82, "r²SCAN+rVV10 with spin–orbit coupling": 0.87}, "below_the_conduction_band_eV": {"HSE06": 1.62, "screened hybrid": 2.16, "r²SCAN+rVV10": 1.7, "rev-vdW-DF2": 1.04, "r²SCAN+rVV10 with spin–orbit coupling": 1.7}, "notes_on_the_results": {"caution": ["At the charge +1, r²SCAN+rVV10 has another shape or spin than HSE06, and rev-vdW-DF2 starts from that."]}}, {"transition": "(0/-1)", "from_the_vacuum_eV": {"HSE06": -3.91, "screened hybrid": -3.94, "r²SCAN+rVV10": -3.94, "rev-vdW-DF2": -4.2, "r²SCAN+rVV10 with spin–orbit coupling": -3.94}, "above_the_valence_band_eV": {"HSE06": 2.4, "screened hybrid": 2.86, "r²SCAN+rVV10": 2.14, "rev-vdW-DF2": 1.82, "r²SCAN+rVV10 with spin–orbit coupling": 2.12}, "below_the_conduction_band_eV": {"HSE06": 0.45, "screened hybrid": 0.88, "r²SCAN+rVV10": 0.45, "rev-vdW-DF2": 0.04, "r²SCAN+rVV10 with spin–orbit coupling": 0.45}}], "agreement_of_the_methods": "HSE06, r²SCAN+rVV10 and rev-vdW-DF2 agree on the sign of the formation energy from the elements, and span 0.47 eV, or 13% of the largest. HSE06, screened hybrid, r²SCAN+rVV10 and rev-vdW-DF2 agree on its charge at mid-gap. From the vacuum, the 4 functionals' (+1/0) levels span 0.13 eV, or 5% of HSE06's gap. From the vacuum, the 4 functionals' (0/-1) levels span 0.29 eV, or 10% of HSE06's gap.", "states": [{"charge": 1, "method": "HSE06", "net_spin_μB": 0, "structure": "One C lies 0.52 Å inwards and 0.61 Å sideways from a site of Se, with 1 N at 1.16 Å and 1 Ga at 2.03 Å. From it, that site's other neighbours are 2 Ga at 2.94 and 3.02 Å. One N lies 0.48 Å inwards and 0.60 Å sideways from a site of Se, with 1 C at 1.16 Å and 1 Ga at 2.08 Å.", "Bader_charges_e": ["C +0.79", "N -1.50"], "one_electron_levels_in_the_gap_eV": {"HSE06": ["2.58: empty, 64% on Ga, 31% on Se", "2.69: empty, 40% on Ga, 28% on Se, 21% on C, 10% on N"], "r²SCAN+rVV10 with spin–orbit coupling": ["1.84 (×2): empty", "2.33 (×2): empty", "2.41 (×2): empty"]}, "charge_correction_eV": 0.73, "nearest_atoms": ["C 0.56 0.14 1.86", "N -0.56 -0.14 1.90", "Ga 2.27 1.04 1.21", "Ga -2.18 0.98 1.20", "Ga -0.01 -2.73 1.10", "Se 1.97 3.13 2.41", "Se -3.88 -0.19 2.44", "Se 3.95 -0.17 2.43", "Se -1.87 3.08 2.41", "Ga 2.04 0.98 -1.23", "Se -1.89 -3.43 2.42", "Ga -1.95 0.95 -1.24", "Se 1.91 -3.39 2.40"], "next_states_found": [{"higher_by_eV": {"HSE06": 0.01}, "net_spin_μB": 0, "structure": "One C lies 0.53 Å inwards and 0.59 Å sideways from a site of Se, with 1 N at 1.16 Å and 1 Ga at 2.04 Å. From it, that site's other neighbours are 2 Ga at 2.92 Å. One N lies 0.55 Å inwards and 0.57 Å sideways from a site of Se, with 1 C at 1.16 Å and 1 Ga at 2.31 Å."}]}, {"charge": 0, "method": "HSE06", "net_spin_μB": 1, "structure": "One C lies 0.65 Å inwards and 0.45 Å sideways from a site of Se, with 1 N at 1.21 Å and 2 Ga at 2.09 Å. From it, that site's other neighbours are 1 Ga at 3.02 Å. One N lies 0.47 Å inwards and 0.74 Å sideways from a site of Se, with 1 C at 1.21 Å and 1 Ga at 1.91 Å.", "largest_moments_μB": ["N 0.40", "C 0.11", "Ga 0.11", "Ga 0.11"], "Bader_charges_e": ["C +0.36", "N -1.40"], "one_electron_levels_in_the_gap_eV": {"HSE06": ["0.89: up, filled, 34% on Ga, 26% on N, 21% on Se, 19% on C", "2.44: down, empty, 39% on Ga, 27% on N, 24% on Se, 10% on C"], "r²SCAN+rVV10 with spin–orbit coupling": ["0.96: filled", "1.92: empty"]}, "nearest_atoms": ["C 0.52 -0.30 1.76", "N -0.52 0.30 1.94", "Ga -2.06 1.19 1.24", "Ga 2.16 0.90 1.25", "Ga 0.30 -2.32 1.25", "Se -3.78 -0.04 2.44", "Se -1.85 3.30 2.44", "Ga -1.85 1.07 -1.20", "Se 4.01 -0.13 2.44", "Se 2.13 -3.41 2.44", "Ga 0.16 -2.30 -1.20", "Ga 2.07 1.01 -1.20", "Se -1.70 -3.25 2.39", "Se 1.97 3.10 2.39"], "next_states_found": [{"higher_by_eV": {"HSE06": 0.35}, "net_spin_μB": 1, "structure": "One C lies 0.65 Å inwards and 0.65 Å sideways from a site of Se, with 1 N at 1.22 Å and 1 Ga at 1.94 Å. From it, that site's other neighbours are 2 Ga at 2.62 and 2.82 Å. One N lies 0.68 Å inwards and 0.59 Å sideways from a site of Se, with 1 C at 1.22 Å and 2 Ga at 2.04 and 2.06 Å."}]}, {"charge": -1, "method": "HSE06", "net_spin_μB": 0, "structure": "One C lies 0.68 Å inwards and 0.41 Å sideways from a site of Se, with 1 N at 1.24 Å and 2 Ga at 2.01 Å. From it, that site's other neighbours are 1 Ga at 2.95 Å. One N lies 0.68 Å inwards and 0.91 Å sideways from a site of Se, with 1 C at 1.24 Å and 1 Ga at 1.85 Å.", "Bader_charges_e": ["C +0.19", "N -1.47"], "one_electron_levels_in_the_gap_eV": {"HSE06": ["0.06: filled, 64% on Se, 35% on Ga", "0.18: filled, 59% on Se, 37% on Ga", "1.55: filled, 36% on Ga, 28% on N, 22% on Se, 15% on C"], "r²SCAN+rVV10 with spin–orbit coupling": ["0.05 (×2): filled", "0.17 (×2): filled", "1.56 (×2): filled"]}, "charge_correction_eV": 0.72, "nearest_atoms": ["C 0.61 -0.13 1.77", "N -0.61 0.13 1.76", "Ga -1.85 1.41 1.26", "Ga 0.57 -2.10 1.33", "Ga 2.16 1.11 1.38", "Se -3.64 0.23 2.46", "Ga -1.69 1.29 -1.19", "Se -1.48 -3.05 2.43", "Ga -3.33 -1.91 1.29", "Ga 0.34 -2.12 -1.12", "Ga 2.21 1.22 -1.09", "Se 4.14 0.07 2.45", "Se -1.65 3.55 2.48", "Se 2.37 -3.29 2.51", "Se 2.14 3.38 2.44"]}], "lowest_neutral_shapes_of_the_search": [{"method": "r²SCAN+rVV10, roughly, in the small cell", "above_the_lowest_eV": 0.0, "net_spin_μB": 1, "structure": "One C lies 0.68 Å inwards and 0.47 Å sideways from a site of Se, with 1 N at 1.21 Å and 2 Ga at 2.08 Å. From it, that site's other neighbours are 1 Ga at 3.01 Å. One N lies 0.47 Å inwards and 0.73 Å sideways from a site of Se, with 1 C at 1.21 Å and 1 Ga at 1.90 Å."}, {"method": "r²SCAN+rVV10, roughly, in the small cell", "above_the_lowest_eV": 0.34, "net_spin_μB": 1, "structure": "One C lies 0.67 Å inwards and 0.64 Å sideways from a site of Se, with 1 N at 1.23 Å and 1 Ga at 1.92 Å. From it, that site's other neighbours are 2 Ga at 2.62 and 2.81 Å. One N lies 0.71 Å inwards and 0.60 Å sideways from a site of Se, with 1 C at 1.23 Å and 2 Ga at 2.04 Å."}, {"method": "r²SCAN+rVV10, roughly, in the small cell", "above_the_lowest_eV": 0.57, "net_spin_μB": 1, "structure": "One C lies 0.51 Å inwards and 0.58 Å sideways from a site of Se, with 1 N at 1.16 Å and 1 Ga at 2.00 Å. From it, that site's other neighbours are 2 Ga at 2.91 and 3.53 Å. One N lies 0.40 Å inwards and 0.64 Å sideways from a site of Se, with 1 C at 1.16 Å and 1 Ga at 2.00 Å."}, {"method": "r²SCAN+rVV10, roughly, in the small cell", "above_the_lowest_eV": 2.34, "net_spin_μB": 1, "structure": "One Ga lies 0.57 Å outwards and 0.85 Å sideways from a site of Ga, with 1 N at 1.82 Å, 1 C at 1.91 Å and 1 Se at 2.44 Å. From it, that site's other neighbours are 1 Se at 2.91 Å and 1 Ga at 3.35 Å. One C lies 0.60 Å inwards and 0.66 Å sideways from a site of Ga, with 2 Ga at 1.91 and 1.95 Å and 1 Se at 1.92 Å. One N lies 0.36 Å inwards and 0.37 Å sideways from a site of Se, with 3 Ga at 1.82, 1.91 and 1.93 Å. Around a taken site of Se, Ga–Ga has closed from 3.75 to 3.22 Å. Around a taken site of Ga, Ga–Se has closed from 4.19 to 3.64 Å. Those two sites are 2.46 Å apart. The sheet bends by 0.2 Å across the cell."}], "run_times": ["r²SCAN+rVV10 single point in our DFT code (48 atoms): 17 s on 4 vCPUs (AMD EPYC).", "r²SCAN+rVV10 rough relaxations of the search, up to eight in turn, in our DFT code, 16 runs (49 atoms): 179 to 2,565 s each on 4 vCPUs (AMD EPYC 9755).", "relaxations with a learned potential, and not DFT (49 atoms): 10 s on one shared H100.", "r²SCAN+rVV10 single point in our DFT code, 5 runs (144 to 145 atoms): 81 to 429 s each on 16 vCPUs (AMD EPYC, AMD EPYC 9755).", "r²SCAN+rVV10 relaxation in our DFT code, 11 runs (145 atoms): 386 to 1,459 s each on 16 vCPUs (AMD EPYC 9755).", "HSE06 single point in our DFT code (144 atoms): 18 s on one H200.", "HSE06 relaxation in our DFT code, 8 runs (145 atoms): 19 to 39 s each on one H100.", "HSE06 search for a lower electronic state in our DFT code, 4 runs (145 atoms): 73 to 98 s each on one H100.", "r²SCAN+rVV10 search for a lower electronic state in our DFT code, in which at least one calculation stopped for want of memory, 2 runs (145 atoms): 446 to 477 s each on 16 vCPUs (AMD EPYC 9755).", "r²SCAN+rVV10 search for a lower electronic state in our DFT code, 2 runs (145 atoms): 18 to 20 s each on one H100.", "screened hybrid single point in our DFT code (144 atoms): 58 s on one H200.", "screened hybrid single point with a search for a lower electronic state in our DFT code, 3 runs (145 atoms): 86 to 204 s each on one H100.", "rev-vdW-DF2 single point in our DFT code (144 atoms): 75 s on 16 vCPUs (AMD EPYC).", "rev-vdW-DF2 relaxation with a search for a lower electronic state in our DFT code, 3 runs (145 atoms): 278 to 724 s each on 16 vCPUs (AMD EPYC 9755).", "r²SCAN+rVV10 spin–orbit single point in our DFT code (144 atoms): 21 s on one H200.", "r²SCAN+rVV10 spin–orbit single point with a search for a lower electronic state in our DFT code, 3 runs (145 atoms): 21 to 61 s each on one H100.", "r²SCAN+rVV10 search for a lower electronic state in our DFT code (145 atoms): 966 s on 16 vCPUs (AMD EPYC 9755)."]}